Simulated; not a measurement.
{"material": "amorphous SiO₂/largely crystalline HfO₂ with an oxide layer of 50% Sn and 50% W, at 10.9×10¹⁴ cations/cm²", "family": "thinner and thicker dipole layers between amorphous silica and largely crystalline hafnia", "design": {"dopant": "W", "codopant": "Sn", "share": 50, "cations": 12}, "added_cations_1e14_per_cm2": {"Sn": 5.44, "W": 5.44}, "method": "Learned potentials made this structure. NEP89 quenched the two films, and PET-MAD relaxed them, and then, with every mass set to 25 u, melted the middle of the stack at 5000 K, held it at 3200 K for 4.5 ps, cooled it to 1400 K in 9 ps and then to 100 K, and relaxed it. r²SCAN at 500 eV (PAW, Γ point, dipole correction) then relaxed it for up to 12 steps, towards 0.12 eV/Å. Atoms tagged 0 stayed where the potentials put them, and those tagged 2 moved as one body. The undoped stacks' and crystalline oxides' values were calculated beforehand in the DFT code, with the same PAW files. A threshold shift is the vacuum step of a blank, which is the same stack with a layer of HfO₂, less this stack's. The blank's layer has as many cations as this one. What HSE06 adds to the blank is taken from a blank with eight. No cell was tested for whether bonds still join the silica to the hafnia.", "check_against_measurements": "At this dose the method failed its check. With La, Al and Y, mean shifts from the blank were 0.37 V off, where predicting no shift gives 0.29, though the three came out in the measured order. From the stack with no layer, which wasn't the check's zero, they were 0.20 V off. The measured values were interpolated or scaled from other doses, and the other elements and quantities are unchecked at this one. No measured shift was compared for Sn. No measured shift was compared for W.", "limits": "There is no silicon channel, gate metal or fixed charge, and the layer was put at the interface by hand. The potentials have no explicit long-range electrostatics. PET-MAD's energies favour large dipoles more than r²SCAN's do, so it probably exaggerates differences between layers. The slab's free faces can set its gap. The melt's height is fixed by an assumed volume for each oxide, which the added thickness mostly repeats.", "note": "This is one small glass. Its step scatters from glass to glass by 0.6 to 1.2 V, depending on the layer, so only the mean of many is a prediction. A state's shares are as the DFT code divides it among the atoms, and another division would give other shares.", "zero_of_the_shifts": "The blank only adds HfO₂ to HfO₂, which should shift nothing, yet its vacuum step lies 0.41 ± 0.05 V from that of the stack with no layer, for an unknown cause. So the zero of these shifts is unsure by about that much, and those from the blank were mostly more negative than the measured ones.", "threshold_shift_of_all_cells_V": {"mean": -0.424, "standard_error": 0.084, "cells": 115, "mean_from_the_stack_with_no_layer": -0.031}, "r2SCAN": {"vacuum_step_hafnia_less_silica_eV": -1.963, "slab_gap_eV": 3.03, "highest_filled_state_shares": {"Si": 0.0, "O": 0.96, "Hf": 0.0, "Sn": 0.02, "W": 0.01}, "lowest_empty_state_shares": {"Si": 0.0, "O": 0.43, "Hf": 0.02, "Sn": 0.1, "W": 0.44}, "threshold_shift_V": 0.448, "largest_force_left_eV_per_angstrom": 0.104, "dopants": {"Sn": {"effective_coordination_number": 5.08, "oxygen_bond_angstrom": 2.02, "share_of_its_oxygens_on_Si": 0.1, "share_of_its_oxygens_on_Hf": 0.5}, "W": {"effective_coordination_number": 4.55, "oxygen_bond_angstrom": 1.838, "share_of_its_oxygens_on_Si": 0.1, "share_of_its_oxygens_on_Hf": 0.45}}, "Si_O_Si_bridges": 44, "oxygens_on_one_Si": 8, "O_O_bonds": 0}, "structure_from_the_learned_potentials": {"cell_angstrom": [10.5, 10.5, 32.0], "elements": "Si Si O O O Si O Si Si O O Si O O Si O O O O O O Si O O Si Si Si Si O O O Si O O O O Si O Si O O O O O Si O O O Si O O Si O Si O O Si O O O Si O Si O O O O O Si O Si O Hf O Hf O O O O O O O O O Hf Hf Hf Hf O O O O O O O Hf Hf Hf O O O O O Hf Hf O O O O Hf O Hf O O O Hf O Hf Hf O Hf O O Hf O O O O Hf Hf Hf O Hf O O O O O Hf O Hf O O O O Sn W O O Sn O O O O O W O O O W O O O O O O O O O Sn O O W O O O O Sn O W Sn O Sn O O W", "tags": "110100111011100001001011010000100110001000000011011111000101111100111011111111111121212121222112112221222221222212122122121212212121112121111222111111111111111111111111111111111111111111", "positions_angstrom": [[2.014, 5.797, 11.81], [5.759, 7.554, 9.604], [6.332, 1.3, 5.295], [4.866, 3.656, 13.288], [5.314, 8.679, 8.503], [4.929, 1.329, 6.149], [3.852, 2.449, 11.089], [7.725, 3.691, 10.626], [4.17, 0.252, 13.31], [9.841, 3.925, 7.023], [6.196, 3.32, 10.998], [9.04, 0.957, 11.548], [0.89, 2.594, 11.66], [1.359, 10.039, 5.542], [8.41, 9.022, 7.49], [3.289, 8.158, 5.722], [5.456, 6.79, 6.519], [1.744, 4.782, 13.011], [3.045, 9.826, 7.735], [9.927, 9.384, 7.06], [4.537, 6.639, 10.096], [8.284, 3.799, 7.484], [2.085, 1.055, 9.808], [8.341, 9.24, 20.843], [10.483, 0.13, 6.187], [10.166, 7.429, 12.407], [7.74, 1.018, 6.07], [6.879, 6.454, 7.213], [4.402, 2.863, 6.229], [0.426, 1.409, 7.057], [10.145, 0.67, 10.387], [3.821, 6.833, 6.501], [3.861, 0.31, 5.459], [2.972, 0.244, 12.209], [9.396, 6.363, 13.347], [8.003, 7.577, 6.884], [0.567, 2.962, 7.449], [3.082, 6.84, 7.98], [0.75, 1.852, 10.22], [7.867, 2.301, 7.056], [8.279, 9.181, 9.082], [9.19, 0.723, 5.316], [6.716, 6.516, 8.832], [3.444, 5.372, 5.875], [4.472, 10.071, 8.508], [1.948, 3.514, 6.874], [8.209, 4.949, 11.516], [4.383, 10.488, 10.049], [2.856, 9.693, 6.105], [0.713, 6.654, 11.441], [8.514, 2.407, 11.144], [3.484, 5.792, 9.193], [6.546, 8.222, 10.832], [8.665, 4.953, 13.087], [8.104, 3.951, 9.076], [0.556, 2.949, 9.067], [3.469, 4.04, 6.825], [9.087, 7.084, 19.207], [7.447, 10.14, 6.852], [3.678, 0.934, 14.662], [5.14, 2.681, 12.052], [0.726, 8.293, 20.952], [0.158, 2.5, 13.125], [1.188, 2.491, 14.395], [3.98, 4.497, 8.33], [5.157, 0.792, 7.683], [2.48, 5.261, 10.347], [7.884, 10.355, 11.456], [3.325, 0.953, 10.796], [7.414, 4.981, 6.788], [7.992, 8.95, 10.664], [9.15, 8.118, 11.373], [6.11, 2.506, 21.168], [3.947, 4.894, 18.17], [7.596, 4.905, 22.75], [6.085, 3.293, 23.041], [10.37, 4.121, 18.687], [4.7, 1.069, 21.734], [9.014, 8.26, 23.031], [7.658, 6.531, 21.386], [3.95, 8.907, 20.945], [6.23, 0.229, 18.736], [2.383, 9.6, 26.696], [4.21, 3.566, 21.222], [2.381, 2.916, 25.17], [4.045, 4.899, 22.642], [5.88, 8.165, 25.176], [0.459, 1.445, 22.644], [4.131, 6.762, 24.69], [2.188, 5.769, 22.461], [9.382, 9.596, 26.701], [7.631, 9.284, 24.883], [2.38, 1.54, 26.643], [5.891, 8.875, 22.907], [9.31, 5.479, 23.514], [4.133, 0.251, 26.268], [5.631, 4.756, 14.795], [0.41, 4.751, 22.754], [2.381, 6.79, 26.646], [0.631, 9.283, 24.88], [0.634, 6.762, 24.689], [6.512, 5.508, 19.053], [0.631, 4.033, 24.878], [5.881, 2.917, 25.171], [7.632, 0.249, 26.269], [2.379, 4.348, 26.697], [7.63, 6.764, 24.69], [1.921, 6.19, 19.436], [4.13, 1.512, 24.687], [7.632, 5.5, 26.269], [0.634, 1.512, 24.685], [9.382, 2.916, 25.17], [10.084, 5.462, 21.034], [5.883, 4.345, 26.7], [5.484, 2.794, 19.17], [4.131, 5.5, 26.271], [7.633, 1.512, 24.686], [5.825, 7.418, 21.418], [0.632, 5.499, 26.268], [9.382, 6.787, 26.643], [2.427, 7.44, 21.253], [4.132, 4.034, 24.882], [9.544, 0.261, 23.011], [9.382, 8.166, 25.174], [1.521, 5.075, 16.651], [4.134, 9.286, 24.879], [9.381, 1.536, 26.639], [2.073, 3.152, 22.924], [2.382, 8.166, 25.173], [3.922, 9.964, 22.738], [0.632, 0.251, 26.266], [5.807, 5.845, 22.917], [2.935, 1.969, 20.954], [9.721, 3.027, 22.962], [5.881, 9.594, 26.705], [2.672, 8.366, 23.062], [9.382, 4.346, 26.698], [6.114, 8.3, 19.643], [7.873, 9.943, 22.764], [5.839, 5.565, 16.697], [8.677, 5.071, 19.33], [5.882, 1.534, 26.638], [7.632, 4.034, 24.88], [5.879, 6.785, 26.645], [9.746, 1.134, 13.01], [2.157, 4.192, 14.891], [8.967, 7.603, 17.212], [1.355, 10.364, 15.27], [3.19, 6.837, 12.436], [5.732, 7.074, 18.01], [8.896, 1.404, 19.215], [2.903, 2.86, 16.256], [5.556, 6.876, 14.343], [5.695, 3.203, 16.241], [0.989, 1.275, 17.35], [2.2, 4.836, 18.347], [4.222, 6.3, 21.089], [7.666, 3.889, 20.942], [3.643, 5.508, 14.803], [2.455, 1.054, 16.131], [0.373, 7.946, 17.192], [0.528, 8.409, 13.341], [4.049, 8.082, 17.972], [7.159, 8.026, 17.055], [7.773, 3.575, 18.015], [3.557, 0.166, 17.153], [2.289, 0.543, 22.428], [2.196, 3.221, 19.244], [8.76, 9.468, 18.271], [4.397, 9.753, 18.973], [7.257, 0.818, 21.26], [3.184, 0.638, 19.59], [3.896, 7.423, 14.002], [4.458, 9.149, 13.557], [9.693, 3.755, 13.403], [8.812, 5.843, 17.175], [5.393, 1.151, 12.682], [9.47, 7.496, 21.189], [0.775, 1.746, 20.693], [6.052, 3.915, 17.863], [0.258, 2.22, 18.858], [9.15, 8.203, 15.468], [0.652, 8.536, 15.3], [2.658, 7.878, 15.207], [7.421, 4.771, 14.066], [7.876, 10.438, 19.442]]}, "structure_after_r2SCAN": {"cell_angstrom": [10.5, 10.5, 32.0], "elements": "Si Si O O O Si O Si Si O O Si O O Si O O O O O O Si O O Si Si Si Si O O O Si O O O O Si O Si O O O O O Si O O O Si O O Si O Si O O Si O O O Si O Si O O O O O Si O Si O Hf O Hf O O O O O O O O O Hf Hf Hf Hf O O O O O O O Hf Hf Hf O O O O O Hf Hf O O O O Hf O Hf O O O Hf O Hf Hf O Hf O O Hf O O O O Hf Hf Hf O Hf O O O O O Hf O Hf O O O O Sn W O O Sn O O O O O W O O O W O O O O O O O O O Sn O O W O O O O Sn O W Sn O Sn O O W", "tags": "110100111011100001001011010000100110001000000011011111000101111100111011111111111121212121222112112221222221222212122122121212212121112121111222111111111111111111111111111111111111111111", "positions_angstrom": [[2.017, 6.015, 11.735], [5.774, 7.563, 9.603], [6.332, 1.3, 5.295], [4.724, 3.898, 13.192], [5.314, 8.679, 8.503], [4.929, 1.329, 6.149], [3.862, 2.553, 10.948], [7.703, 3.824, 10.627], [4.266, 0.489, 13.277], [9.841, 3.925, 7.023], [6.13, 3.667, 10.966], [8.942, 1.073, 11.597], [0.886, 2.675, 11.66], [1.359, 10.039, 5.542], [8.41, 9.022, 7.49], [3.289, 8.158, 5.722], [5.456, 6.79, 6.519], [1.73, 5.019, 12.948], [3.045, 9.826, 7.735], [9.927, 9.384, 7.06], [4.564, 6.632, 10.092], [8.284, 3.799, 7.484], [2.023, 1.029, 9.863], [8.315, 9.758, 20.703], [10.483, 0.13, 6.187], [10.197, 7.573, 12.392], [7.74, 1.018, 6.07], [6.879, 6.454, 7.213], [4.402, 2.863, 6.229], [0.426, 1.409, 7.057], [10.023, 0.817, 10.407], [3.821, 6.833, 6.501], [3.861, 0.31, 5.459], [3.029, 0.428, 12.227], [9.464, 6.481, 13.338], [8.003, 7.577, 6.884], [0.567, 2.962, 7.449], [3.082, 6.84, 7.98], [0.723, 1.89, 10.244], [7.867, 2.301, 7.056], [8.279, 9.181, 9.082], [9.19, 0.723, 5.316], [6.716, 6.516, 8.832], [3.444, 5.372, 5.875], [4.472, 10.071, 8.508], [1.948, 3.514, 6.874], [8.343, 5.07, 11.437], [4.368, 10.526, 10.039], [2.856, 9.693, 6.105], [0.706, 6.842, 11.356], [8.308, 2.498, 11.281], [3.504, 5.806, 9.18], [6.551, 8.247, 10.831], [8.727, 5.081, 13.024], [8.104, 3.951, 9.076], [0.556, 2.949, 9.067], [3.469, 4.04, 6.825], [9.08, 7.583, 19.1], [7.447, 10.14, 6.852], [3.764, 1.18, 14.617], [5.084, 2.922, 11.96], [0.705, 8.82, 20.814], [0.167, 2.604, 13.126], [1.261, 2.697, 14.349], [3.98, 4.497, 8.33], [5.157, 0.792, 7.683], [2.462, 5.355, 10.329], [7.819, 10.438, 11.455], [3.332, 1.034, 10.762], [7.414, 4.981, 6.788], [7.968, 9.03, 10.669], [9.138, 8.271, 11.428], [6.128, 3.042, 21.056], [3.984, 5.436, 18.001], [7.57, 5.465, 22.641], [6.081, 3.842, 22.924], [10.379, 4.605, 18.646], [4.736, 1.584, 21.613], [9.018, 8.84, 22.901], [7.628, 7.082, 21.286], [3.964, 9.408, 20.828], [6.255, 0.697, 18.589], [2.363, 10.193, 26.574], [4.207, 4.072, 21.107], [2.361, 3.509, 25.048], [3.995, 5.414, 22.5], [5.86, 8.758, 25.054], [0.464, 2.014, 22.515], [4.111, 7.354, 24.568], [2.165, 6.352, 22.355], [9.362, 10.189, 26.579], [7.61, 9.876, 24.761], [2.36, 2.133, 26.521], [5.886, 9.425, 22.789], [9.285, 6.037, 23.421], [4.113, 0.844, 26.146], [5.636, 5.009, 14.637], [0.398, 5.327, 22.663], [2.361, 7.383, 26.524], [0.611, 9.876, 24.758], [0.614, 7.356, 24.567], [6.543, 5.962, 18.895], [0.611, 4.626, 24.756], [5.861, 3.51, 25.048], [7.612, 0.842, 26.147], [2.359, 4.941, 26.575], [7.61, 7.356, 24.568], [1.938, 6.678, 19.312], [4.11, 2.105, 24.564], [7.612, 6.093, 26.147], [0.614, 2.104, 24.563], [9.361, 3.509, 25.048], [10.064, 6.011, 20.938], [5.862, 4.938, 26.578], [5.517, 3.294, 19.073], [4.111, 6.093, 26.149], [7.612, 2.105, 24.564], [5.781, 7.939, 21.31], [0.612, 6.092, 26.146], [9.362, 7.38, 26.521], [2.412, 7.981, 21.13], [4.112, 4.627, 24.76], [9.527, 0.851, 22.872], [9.361, 8.759, 25.052], [1.516, 5.43, 16.512], [4.114, 9.879, 24.757], [9.361, 2.129, 26.517], [2.07, 3.765, 22.838], [2.362, 8.759, 25.051], [3.922, 10.507, 22.612], [0.612, 0.844, 26.144], [5.759, 6.383, 22.802], [2.979, 2.457, 20.773], [9.732, 3.598, 22.84], [5.861, 10.187, 26.582], [2.64, 8.945, 22.93], [9.362, 4.939, 26.576], [6.067, 8.734, 19.482], [7.868, 10.5, 22.615], [5.905, 5.949, 16.506], [8.698, 5.566, 19.232], [5.862, 2.127, 26.516], [7.612, 4.627, 24.758], [5.858, 7.378, 26.523], [9.727, 1.253, 13.028], [2.186, 4.485, 14.79], [8.989, 8.056, 17.114], [1.349, 10.698, 15.19], [3.164, 7.108, 12.327], [5.738, 7.484, 17.823], [8.948, 1.902, 19.072], [3.023, 3.215, 16.092], [5.622, 7.065, 14.06], [5.766, 3.551, 16.153], [0.996, 1.776, 17.198], [2.245, 5.338, 18.206], [4.191, 6.81, 20.962], [7.671, 4.432, 20.839], [3.664, 5.83, 14.707], [2.459, 1.423, 15.989], [0.42, 8.317, 17.124], [0.604, 8.535, 13.302], [4.079, 8.527, 17.782], [7.177, 8.459, 16.906], [7.838, 4.024, 17.901], [3.495, 0.548, 17.087], [2.314, 1.134, 22.311], [2.256, 3.714, 19.067], [8.766, 9.953, 18.128], [4.442, 10.175, 18.825], [7.28, 1.362, 21.104], [3.26, 1.087, 19.478], [3.953, 7.674, 13.864], [4.601, 9.395, 13.498], [9.725, 3.877, 13.404], [8.838, 6.296, 17.071], [5.44, 1.427, 12.617], [9.451, 8.03, 21.073], [0.818, 2.277, 20.554], [6.125, 4.353, 17.727], [0.291, 2.715, 18.71], [9.227, 8.664, 15.387], [0.757, 8.84, 15.229], [2.745, 8.191, 15.094], [7.417, 4.892, 13.917], [7.908, 10.951, 19.288]]}, "run_times": ["melt and quench of 2 cells with the learned potential PET-MAD, 64 runs (186 atoms): 2,515 to 9,291 s each on 4 vCPUs (AMD EPYC, Intel Xeon).", "r²SCAN relaxation, 127 runs (186 atoms): 167 to 864 s each on 16 vCPUs (AMD EPYC, Intel Xeon).", "HSE06 single point, 4 runs (186 atoms): 613 to 890 s each on 16 vCPUs (AMD EPYC)."]}